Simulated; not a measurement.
{"formula": "ZnSc6Se5", "space_group": "C2/m", "property": "band gap", "method": {"name": "HSE06, without phonons or spin–orbit coupling", "program": "dft", "known_error": "In our tests HSE06 closed several narrow gaps, of up to 0.3 eV, and an optical one of 0.75 eV. A zero can also be false where the real crystal has a lower symmetry."}, "notes": ["The calculation keeps the crystal's symmetry, so it could miss a gap that needs orbitals or charges to order, or atoms to pair."], "structure": {"cell": {"a": 6.699, "b": 11.595, "c": 6.707, "beta": 109.48}, "sites": [["Zn", "2a", 0, 0, 0], ["Sc", "4i", 0.2396, 0, 0.7582], ["Sc", "8j", 0.2403, 0.1603, 0.2411], ["Se", "2d", 0, 0.5, 0.5], ["Se", "4g", 0, 0.3341, 0], ["Se", "4h", 0, 0.1708, 0.5]], "relaxed_in": "r²SCAN", "starting_structure": "a calculated one from the Alexandria database"}, "values": {"band_gap_eV": 0.0}, "ground_state": {"method": "r²SCAN", "program": "dft", "energy_above_hull_meV_per_atom": 12, "band_gap_eV": 0.0, "magnetic_order": "none"}, "run_times": {"this_property": ["HSE06 single point with band energies (12 atoms, 4×4×4 k-mesh, bands at 5 k-points): 33 s on 16 vCPUs (AMD EPYC)."]}}